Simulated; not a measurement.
{"property": "hyperfine couplings of a paramagnetic defect, as ESR and ENDOR would see them", "host": "β-Ga₂O₃", "formula": "Ga2O3", "defect": "Li on a site of Ga next to Ti on a site of Ga", "symbol": "Li_Ga–Ti_Ga", "charge": 1, "spin_S": "1", "lies_on": "site 1 of Ga's 2 kinds (4 O at a mean 1.84 Å in the crystal) and site 2 of Ga's 2 kinds (6 O at a mean 2.00 Å in the crystal)", "method": "Every coupling is calculated by DFT, and not measured, in the plane-wave PAW program VASP 6.6.1 (a patched build), with the tensors as in Szász, Hornos, Marsman and Gali (Phys. Rev. B 88, 075202). Each is under its method's name: the screened hybrid HSE06; DD-PBE0, an unscreened hybrid with a share of 1/ε∞ = 0.265 of exact exchange (with ε∞ from r²SCAN in our DFT code); the meta-GGA r²SCAN; or the GGA PBEsol. With less exact exchange a trapped carrier tends to spread further. The cell has 170 sites, on r²SCAN's lattice from our DFT code, with the Γ point alone, a cutoff of 435 eV and the PAW files Ga_d_GW, Li_sv_GW, O and Ti_sv. The starting structure and the spin came from an earlier search over sites, shapes and spins, in r²SCAN and HSE06 in our DFT code. HSE06 relaxed it at that spin, aiming at forces under 0.05 eV/Å. Each method was then made self-consistent at that one structure and spin, from HSE06's orbitals. The contact term includes VASP's perturbative term for the core's polarisation at O and Ti, which VASP finds with a GGA's potential in every method. It leaves out the frozen core's polarisation at Ga. No zero-field splitting is given, since this method can't give one for spins on heavier atoms or on separate anions. The calculation is scalar-relativistic, with no spin–orbit coupling, and so has no g shift and no orbital term. It has no vibrations either. Nuclear spins, moments and abundances are from EasySpin's table, after Stone (IAEA INDC(NDS)-0658 and 0650).", "lab_check": "For nuclei other than transition-metal guests' own, the method passed its check against 73 measured couplings of 45 centres: HSE06's median error in a coupling's size was 7%, with 65 within 30%. DD-PBE0's was 7%, r²SCAN's 10% and PBEsol's 19%. HSE06's median error in 16 measured quadrupole couplings' sizes was 8%, and 58 of 71 centres had the point group of their source's model. Signs weren't checked, and many of the measured values were read from abstracts or from others' tables. Another 8 measured centres have no finished calculation.", "known_error": "In tests in HSE06 on a few centres, the largest coupling of the atom with the most spin changed by up to 7% in a cell twice as large (5 centres, in SiC, AlN, Si₃N₄ and HfO₂), by up to 3% with a higher cutoff and finer grids (9 centres), and by under 1% when relaxed further (10). In the first two of those tests, weaker couplings changed by up to 11% and 6%. All of those were at the Γ point. For five more centres in smaller cells of InGaZnO₄, In₂O₃ and ZnO, three of them at a mean-value point, the higher cutoff and finer grids changed none by over 4%. In narrower gaps the spin reaches further, and the errors are larger: for Se⁺ in Si, in PBEsol, 512 sites on a mesh changed the nearest Si's coupling by about 20%, and a weaker one by over a factor of two. Each PAW file was tested on a few small radicals or free ions, against all-electron X2C in PySCF in the same functional, with the coupling's operator by our own code. Each isotope below has VASP's error in a for the worst test with s-like spin, and for the worst with pure p or d spin, whose a comes from polarisation alone, where there was such a test. Those errors are percentages of the all-electron HSE06 value, and a positive one lies on the side away from zero. With p or d spin, much of r²SCAN's and PBEsol's difference from HSE06 in a is this error in the core's treatment, so b and the atoms' spins compare the functionals more fairly. The field gradients weren't tested in that way. Quadrupole couplings of B, Zn, Ga, Ge and In may be somewhat off. Searching 61 defects again, with three times the random moves, found a lower state at 7 of their 183 stable charges (4%).", "definitions": "Couplings are for H = S·A·I, with the state's whole spin S, and include the sign of the isotope's magnetic moment. The isotropic part a is the contact term. The axial part b is half of the dipolar principal value of largest size, so an axial tensor has a + 2b along its axis and a − b across it. At g = 2, 28.0 MHz splits a line by 1 mT. Vzz is the electric field gradient's principal value of largest size, and η is |Vxx − Vyy|/|Vzz|. In the methods other than HSE06, b and Vzz are from the principal values whose axes lie nearest to HSE06's. An atom's spin is the net spin, in electrons, of all the space that is nearer to it than to any other atom, so a vacancy's is shared among its neighbours. The parts by angular momentum are those within its PAW sphere, which misses much of a diffuse orbital and can take in some of a neighbour's. Places are in Å from the defect's middle. They and the axes are in the Cartesian frame of the primitive cell below. A small v is a vacancy.", "notes": ["The quadrupole coupling of Li may be somewhat too large. "], "structure_in_HSE06": {"in_words": "One Li lies on a 4-fold site of Ga, with 4 O at 1.84 to 1.95 Å. One Ti lies on a 6-fold site of Ga, with 6 O at 1.75 to 2.21 Å. Those two atoms are 3.25 Å apart.", "atoms_as_element_x_y_z_spin": ["Li -0.01 0.73 1.45 -0.01", "Ti 0.01 -0.73 -1.45 0.00", "O -0.26 0.68 -0.44 0.01", "O -1.29 0.72 2.77 0.00", "O -0.26 -2.27 -0.37 0.01", "O 1.13 2.25 1.79 0.82", "O 1.94 -0.80 -1.19 0.01", "O 1.13 -0.81 1.82 0.80", "O -1.85 -0.81 -2.21 0.00", "O 0.20 0.69 -2.98 0.00", "O 0.19 -2.33 -2.97 0.00"]}, "spin_on_all_atoms_by_element": {"HSE06": {"Ga": -0.04, "Li": -0.01, "O": 2.05, "Ti": 0.0}, "DD-PBE0": {"Ga": -0.04, "Li": -0.01, "O": 2.05, "Ti": 0.0}, "r²SCAN": {"Ga": -0.04, "Li": -0.01, "O": 2.05, "Ti": 0.0}, "PBEsol": {"Ga": -0.03, "Li": -0.01, "O": 2.04, "Ti": 0.0}}, "isotopes": {"⁷Li": {"I": "3/2", "γ/2π_MHz/T": 16.548, "Q_barn": -0.04, "natural_abundance_percent": 92.41, "tests_on_radicals": {"with s-like spin": {"all_electron_a_in_HSE06_MHz": 385, "VASP's_error_percent": {"HSE06": -5, "r²SCAN": -7, "PBEsol": -4}}}}, "⁴⁷Ti": {"I": "5/2", "γ/2π_MHz/T": -2.404, "Q_barn": 0.302, "natural_abundance_percent": 7.44, "tests_on_radicals": {"with pure d spin": {"all_electron_a_in_HSE06_MHz": 54.8, "VASP's_error_percent": {"HSE06": 21, "r²SCAN": -7}}, "with s-like spin": {"all_electron_a_in_HSE06_MHz": -40.1, "VASP's_error_percent": {"HSE06": -18, "r²SCAN": 28, "PBEsol": -20}}, "VASP's_error_in_b_in_HSE06_percent": 6}}, "¹⁷O": {"I": "5/2", "γ/2π_MHz/T": -5.774, "Q_barn": -0.0256, "natural_abundance_percent": 0.038, "tests_on_radicals": {"with s-like spin": {"all_electron_a_in_HSE06_MHz": -275, "VASP's_error_percent": {"HSE06": 3, "r²SCAN": 15, "PBEsol": 6}}, "with pure p spin": {"all_electron_a_in_HSE06_MHz": -58.8, "VASP's_error_percent": {"HSE06": 5, "r²SCAN": 69, "PBEsol": 19}}, "VASP's_error_in_b_in_HSE06_percent": 2}}, "⁶⁹Ga": {"I": "3/2", "γ/2π_MHz/T": 10.248, "Q_barn": 0.171, "natural_abundance_percent": 60.108, "tests_on_radicals": {"with s-like spin": {"all_electron_a_in_HSE06_MHz": 1783, "VASP's_error_percent": {"HSE06": -1, "r²SCAN": -3, "PBEsol": 0}}, "with pure p spin": {"all_electron_a_in_HSE06_MHz": -310, "VASP's_error_percent": {"HSE06": 22, "r²SCAN": 31, "PBEsol": 5}}, "VASP's_error_in_b_in_HSE06_percent": -2}}}, "about_the_shells": "No symmetry was imposed on the runs. The approximate point group has those of the crystal's operations that keep the nearby atoms within 0.07 Å (0.2 Å in a flexible network, if its bonds match), and the main spins and their couplings within 15%, in HSE06 or on a mesh if one was run. Spins and tensors are averaged over it, since the supercell and its k-point often have less symmetry than the defect. Where they split like nuclei by more than that, the group found is too low. A shell is the nuclei of one element that lie about as far from the defect's middle and whose principal values match within about 5% of the largest, by symmetry or by chance. Its values are their mean, and its place, neighbours and axis are those of one of them. Only the defect's own atoms, those with the most spin and the most strongly coupled are given, and none that lies nearly as close to the defect's image in the next cell. The values are for one frozen structure, whose spin can be gathered on fewer atoms than ESR finds. A real centre that hops or tunnels between like distortions shows their average, and one on another of the host's sites may differ.", "approximate_point_group": "C1", "shells": [{"nucleus": "⁷Li", "count": 1, "role": "the defect's own", "place_Å": "-0.01 0.73 1.45", "from_the_nearest_atom_with_the_most_spin_Å": 1.93, "neighbours": "4 O at 1.84 to 1.95 Å", "spin_on_each_atom": {"HSE06": -0.006, "DD-PBE0": -0.006, "r²SCAN": -0.007, "PBEsol": -0.005}, "spin_in_its_sphere_in_HSE06": {"s": -0.001, "p": -0.002}, "isotropic_a_MHz": {"HSE06": -2.91, "DD-PBE0": -2.98, "PBEsol": -1.96}, "axial_b_MHz": {"HSE06": -1.2, "DD-PBE0": -1.22, "r²SCAN": -1.06, "PBEsol": -0.87}, "principal_values_in_HSE06_MHz": [-5.32, -2.8, -0.62], "quadrupole_coupling_eQVzz/h_MHz": {"HSE06": 0.16, "DD-PBE0": 0.17, "r²SCAN": 0.15, "PBEsol": 0.12}}, {"nucleus": "⁴⁷Ti", "count": 1, "role": "the defect's own", "place_Å": "0.01 -0.73 -1.45", "from_the_nearest_atom_with_the_most_spin_Å": 4.55, "neighbours": "6 O at 1.75 to 2.21 Å", "spin_on_each_atom": {"HSE06": -0.001, "DD-PBE0": -0.001, "r²SCAN": -0.001, "PBEsol": 0.0}, "spin_in_its_sphere_in_HSE06": {"d": -0.001}, "isotropic_a_MHz": {"HSE06": 0.01, "DD-PBE0": 0.01, "r²SCAN": -0.01, "PBEsol": 0.0}, "core's_part_of_a_in_HSE06_MHz": -0.03, "axial_b_MHz": {"HSE06": -0.06, "DD-PBE0": -0.06, "r²SCAN": -0.06, "PBEsol": -0.06}, "principal_values_in_HSE06_MHz": [-0.11, 0.09, 0.05], "axis_of_b_in_HSE06": "0.34 0.24 0.91", "quadrupole_coupling_eQVzz/h_MHz": {"HSE06": 29.3, "DD-PBE0": 29.3, "r²SCAN": 28.9, "PBEsol": 29.5}, "η_in_HSE06": 1.0}, {"nucleus": "¹⁷O", "count": 1, "role": "the one with the most spin in HSE06", "place_Å": "1.13 2.25 1.79", "neighbours": "2 Ga at 1.89 to 2.01 Å and 1 Li at 1.93 Å", "spin_on_each_atom": {"HSE06": 0.821, "DD-PBE0": 0.831, "r²SCAN": 0.746, "PBEsol": 0.628}, "spin_in_its_sphere_in_HSE06": {"s": 0.013, "p": 0.666}, "isotropic_a_MHz": {"HSE06": -30.3, "DD-PBE0": -31.0, "r²SCAN": -51.2, "PBEsol": -16.4}, "core's_part_of_a_in_HSE06_MHz": 53.6, "axial_b_MHz": {"HSE06": -62.7, "DD-PBE0": -63.5, "r²SCAN": -57.7, "PBEsol": -47.7}, "principal_values_in_HSE06_MHz": [-156, 33.0, 31.8], "axis_of_b_in_HSE06": "-0.24 0.03 0.97", "quadrupole_coupling_eQVzz/h_MHz": {"HSE06": -12.3, "DD-PBE0": -12.5, "r²SCAN": -10.7, "PBEsol": -7.88}, "η_in_HSE06": 0.52}, {"nucleus": "¹⁷O", "count": 1, "place_Å": "1.13 -0.81 1.82", "from_the_nearest_atom_with_the_most_spin_Å": 3.06, "neighbours": "2 Ga at 1.89 to 2.01 Å and 1 Li at 1.95 Å", "spin_on_each_atom": {"HSE06": 0.8, "DD-PBE0": 0.811, "r²SCAN": 0.727, "PBEsol": 0.617}, "spin_in_its_sphere_in_HSE06": {"s": 0.013, "p": 0.651}, "isotropic_a_MHz": {"HSE06": -31.3, "DD-PBE0": -31.9, "r²SCAN": -51.3, "PBEsol": -17.3}, "core's_part_of_a_in_HSE06_MHz": 52.5, "axial_b_MHz": {"HSE06": -61.3, "DD-PBE0": -62.1, "r²SCAN": -56.4, "PBEsol": -46.8}, "principal_values_in_HSE06_MHz": [-154, 30.6, 29.5], "axis_of_b_in_HSE06": "-0.24 -0.03 0.97", "quadrupole_coupling_eQVzz/h_MHz": {"HSE06": -11.9, "DD-PBE0": -12.1, "r²SCAN": -10.3, "PBEsol": -7.65}, "η_in_HSE06": 0.53}, {"nucleus": "¹⁷O", "count": 1, "place_Å": "0.61 -0.81 4.20", "from_the_nearest_atom_with_the_most_spin_Å": 3.93, "neighbours": "3 Ga at 1.85 to 2.01 Å", "spin_on_each_atom": {"HSE06": 0.164, "DD-PBE0": 0.157, "r²SCAN": 0.198, "PBEsol": 0.229}, "spin_in_its_sphere_in_HSE06": {"s": 0.006, "p": 0.146}, "isotropic_a_MHz": {"HSE06": -21.1, "DD-PBE0": -21.2, "r²SCAN": -24.4, "PBEsol": -15.4}, "core's_part_of_a_in_HSE06_MHz": 12.2, "axial_b_MHz": {"HSE06": -14.3, "DD-PBE0": -13.8, "r²SCAN": -16.8, "PBEsol": -18.5}, "principal_values_in_HSE06_MHz": [-49.7, -6.76, -6.65], "axis_of_b_in_HSE06": "-0.23 0.01 0.97", "quadrupole_coupling_eQVzz/h_MHz": {"HSE06": 2.68, "DD-PBE0": 2.81, "r²SCAN": 1.99, "PBEsol": 1.55}, "η_in_HSE06": 0.13}, {"nucleus": "¹⁷O", "count": 1, "place_Å": "0.61 2.25 4.21", "from_the_nearest_atom_with_the_most_spin_Å": 2.48, "neighbours": "3 Ga at 1.85 to 2.01 Å", "spin_on_each_atom": {"HSE06": 0.139, "DD-PBE0": 0.132, "r²SCAN": 0.172, "PBEsol": 0.206}, "spin_in_its_sphere_in_HSE06": {"s": 0.005, "p": 0.124}, "isotropic_a_MHz": {"HSE06": -18.0, "DD-PBE0": -18.1, "r²SCAN": -21.2, "PBEsol": -13.6}, "core's_part_of_a_in_HSE06_MHz": 10.3, "axial_b_MHz": {"HSE06": -12.3, "DD-PBE0": -11.8, "r²SCAN": -14.7, "PBEsol": -16.6}, "principal_values_in_HSE06_MHz": [-42.5, -5.8, -5.68], "axis_of_b_in_HSE06": "-0.23 -0.01 0.97", "quadrupole_coupling_eQVzz/h_MHz": {"HSE06": 3.25, "DD-PBE0": 3.37, "r²SCAN": 2.54, "PBEsol": 2.06}, "η_in_HSE06": 0.11}, {"nucleus": "⁶⁹Ga", "count": 1, "place_Å": "0.09 3.79 1.39", "from_the_nearest_atom_with_the_most_spin_Å": 1.89, "neighbours": "4 O at 1.82 to 1.89 Å", "spin_on_each_atom": {"HSE06": -0.006, "DD-PBE0": -0.006, "r²SCAN": -0.007, "PBEsol": -0.004}, "spin_in_its_sphere_in_HSE06": {"s": -0.005, "p": -0.01, "d": 0.005}, "isotropic_a_MHz": {"HSE06": -39.3, "DD-PBE0": -39.1, "r²SCAN": -40.2, "PBEsol": -35.7}, "axial_b_MHz": {"HSE06": 0.62, "DD-PBE0": 0.63, "r²SCAN": 0.69, "PBEsol": 0.71}, "principal_values_in_HSE06_MHz": [-40.4, -39.5, -38.1], "axis_of_b_in_HSE06": "-0.28 0.03 0.96", "quadrupole_coupling_eQVzz/h_MHz": {"HSE06": 24.0, "DD-PBE0": 24.3, "r²SCAN": 21.2, "PBEsol": 18.2}, "η_in_HSE06": 0.98}, {"nucleus": "⁶⁹Ga", "count": 1, "place_Å": "0.11 -2.35 1.43", "from_the_nearest_atom_with_the_most_spin_Å": 4.73, "neighbours": "4 O at 1.82 to 1.89 Å", "spin_on_each_atom": {"HSE06": -0.006, "DD-PBE0": -0.006, "r²SCAN": -0.007, "PBEsol": -0.004}, "spin_in_its_sphere_in_HSE06": {"s": -0.005, "p": -0.009, "d": 0.004}, "isotropic_a_MHz": {"HSE06": -39.1, "DD-PBE0": -39.0, "r²SCAN": -39.7, "PBEsol": -35.4}, "axial_b_MHz": {"HSE06": 0.73, "DD-PBE0": 0.74, "r²SCAN": 0.78, "PBEsol": 0.76}, "principal_values_in_HSE06_MHz": [-40.3, -39.4, -37.7], "axis_of_b_in_HSE06": "-0.27 -0.04 0.96", "quadrupole_coupling_eQVzz/h_MHz": {"HSE06": 21.6, "DD-PBE0": 21.9, "r²SCAN": 19.1, "PBEsol": 16.7}, "η_in_HSE06": 0.76}], "agreement_between_methods": {"about": "Each is against HSE06. The overlap is 1 − Σ|s − s′|/Σ(|s| + |s′|) over all atoms, and is 1 where their spins are the same. The counts and the mean are over the shells above that have a principal value of 5 MHz or more in HSE06, and the mean is of the changes' sizes, in the principal value whose axis lies nearest to that of HSE06's largest. DD-PBE0 has nearly HSE06's share of exact exchange in this host, so their agreement is little test.", "DD-PBE0": {"overlap_of_the_atoms'_spins": 0.99, "shells_with_the_same_sign_of_a": "7 of 7", "same_strongest_shell": true, "mean_change_in_the_largest_principal_value_percent": 1}, "r²SCAN": {"overlap_of_the_atoms'_spins": 0.93, "shells_with_the_same_sign_of_a": "6 of 6", "same_strongest_shell": true, "mean_change_in_the_largest_principal_value_percent": 9}, "PBEsol": {"overlap_of_the_atoms'_spins": 0.82, "shells_with_the_same_sign_of_a": "7 of 7", "same_strongest_shell": true, "mean_change_in_the_largest_principal_value_percent": 17}}, "host_crystal": {"space_group": "C2/m", "primitive_cell_Å": ["0.0000 3.0398 0.0000", "-1.3888 0.0000 5.6410", "6.1283 -1.5199 0.0022"], "supercell_matrix": [[-2, -2, -1], [-4, 1, 0], [1, -1, -2]], "nearest_image_Å": 12.6}, "run_times": ["a rough start in PBEsol or PBEsol+U, an HSE06 relaxation, and the couplings in HSE06 and then in the three other methods, in VASP (170 atoms): 8,613 s on 32 vCPUs (AMD EPYC)."]}